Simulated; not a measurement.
{"material": "a (110) superlattice of rock-salt MgO and ZnO, with 2 and 2 planes of cations in turn, stress-free", "wanted": "its energy against competing phases", "series": ["a (110) superlattice of rock-salt MgO and another oxide, with 2 and 2 planes of cations in turn, stress-free: that oxide changes", "a (hkl) superlattice of rock-salt MgO and ZnO, with 2 and 2 planes of cations in turn, stress-free: the layers' plane changes", "a (110) superlattice of rock-salt MgO and ZnO, stress-free: the number of planes of each changes"], "method": "Plane-wave PAW DFT in VASP 6.6.1 (a patched build, r10), at 0 K and without spin, in a neutral periodic cell, Mg₄Zn₄O₈. It has a cutoff of 600 eV, mostly the GW potentials, a correction for Pulay stress, and 24 k-points, moved a quarter of a step off Γ. The learned potential PET-MAD searched for distortions from 34 shaken starts, and PBEsol relaxed its lowest minimum. Each functional relaxed the atoms and the lattice itself, and went on downhill wherever a vibration at Γ was unstable, alone or with a strain, whose stiffness was taken from the learned potential. So only distortions with this cell's period were tried. Each other phase has its own search and relaxations, in a cell and on a k-mesh of its own. The wurtzite cell had no test of its vibrations in DFT. HSE06's energies are for the r²SCAN+rVV10 structures, as PBEsol's on a fine k-mesh plus the hybrid's change from it on a coarse one.", "definitions": "A formula unit is that of the undoped host, MgO, with its share of any added or missing atoms. Energies have no zero-point or thermal part, and no surfaces. A cell's framework is the bonds of the cations on Mg's sites, up to 1.3 times each one's mean length. The cell counts as its phase while it keeps most of the ideal framework's bonds, gains few others, and keeps roughly its shape, so it may be tilted, distorted, or rebuilt around a dopant. Coordinations are Hoppe's effective ones. Wurtzite includes its flattened form, in which each atom has five bonds. Other compounds of these elements, which weren't tried, may lie lower.", "known_errors": ["Against measurements, where the first method is judged by marks that were set beforehand.", "Whether (Be,Mg)O films grow as rock salt or as wurtzite, in r²SCAN+rVV10, PBEsol, the LDA and HSE06: it's right in 2, 2, 2 and 2 of 2 (mark 100%). That passes.", "No superlattice has a check against measurements.", "No energy of splitting has a check against measurements.", "In four cases, finer k-meshes moved these energies by up to 1.5 meV per formula unit (6% of that difference), and HSE06's by up to 4 meV (1% of that one).", "The learned potential slightly favours polar forms. Of the first 135 cells that were searched again from another seed, two ended lower, by 1 and 4 meV per formula unit. "], "a_formula_unit_could_split_into": {"rock-salt MgO": 0.5, "wurtzite ZnO": 0.5}, "its energy over the compounds into which it could split, in meV per formula unit": {"r²SCAN+rVV10": 72.1, "PBEsol": 103.1, "LDA": 98.9, "HSE06": 128.3, "methods_agree_on_the_sign": "yes"}, "each_phase_in_r²SCAN+rVV10": {"rock-salt": {"space_group": "Pmmn", "a_b_c_A": [4.226, 4.226, 4.22], "volume_per_formula_unit_A3": 18.84, "mean_bond_A_and_coordination": {"Mg": [2.096, 6.0], "Zn": [2.127, 6.0]}, "framework's_bonds": {"ideal": 48, "lost": 0, "new": 0}, "largest_shift_from_an_ideal_site_A": 0.04, "HSE06_gap_eV": 4.38}, "rock-salt MgO": {"space_group": "Fm-3m", "a_b_c_A": [4.187, 4.187, 4.187], "volume_per_formula_unit_A3": 18.35, "mean_bond_A_and_coordination": {"Mg": [2.093, 6.0]}, "framework's_bonds": {"ideal": 48, "lost": 0, "new": 0}, "largest_shift_from_an_ideal_site_A": 0.0, "HSE06_gap_eV": 6.66}, "wurtzite ZnO": {"space_group": "P6_3mc", "a_b_c_A": [3.227, 3.229, 5.207], "volume_per_formula_unit_A3": 23.5, "mean_bond_A_and_coordination": {"Zn": [1.969, 4.0]}, "framework's_bonds": {"ideal": 16, "lost": 0, "new": 0}, "largest_shift_from_an_ideal_site_A": 0.03, "HSE06_gap_eV": 2.57}}, "run_times": ["a search with the learned potential PET-MAD, 3 runs (8 to 16 atoms): 26 to 43 s each on 16 vCPUs (AMD EPYC, Intel Xeon).", "PBEsol relaxation in VASP, 6 runs (8 to 16 atoms): 9 to 57 s each on 16 vCPUs (AMD EPYC, Intel Xeon).", "PBEsol forces on displaced atoms in VASP, 2 runs (16 atoms): 86 to 486 s each on 16 vCPUs (AMD EPYC, Intel Xeon).", "r²SCAN+rVV10 relaxation in VASP, 3 runs (8 to 16 atoms): 81 to 502 s each on 16 vCPUs (AMD EPYC, Intel Xeon).", "PBEsol permittivity and Born charges by perturbation theory in VASP, 3 runs (16 atoms): 111 to 329 s each on 16 vCPUs (Intel Xeon).", "r²SCAN+rVV10 forces on displaced atoms in VASP, 3 runs (16 atoms): 383 to 1,617 s each on 16 vCPUs (AMD EPYC).", "r²SCAN+rVV10 forces on a crystal that slides across the grid in VASP (16 atoms): 131 s on 16 vCPUs (Intel Xeon).", "r²SCAN+rVV10 relaxation under constant forces in VASP (16 atoms): 553 s on 16 vCPUs (AMD EPYC).", "r²SCAN+rVV10 levels on a fine mesh in VASP (16 atoms): 178 s on 16 vCPUs (AMD EPYC).", "PBEsol relaxation under constant forces in VASP (16 atoms): 53 s on 16 vCPUs (Intel Xeon).", "PBEsol levels on a fine mesh in VASP, 4 runs (8 to 16 atoms): 38 to 178 s each on 16 vCPUs (AMD EPYC, Intel Xeon).", "LDA relaxation in VASP, 3 runs (8 to 16 atoms): 22 to 199 s each on 16 vCPUs (AMD EPYC, Intel Xeon).", "LDA forces on displaced atoms in VASP, 2 runs (16 atoms): 42 to 221 s each on 16 vCPUs (AMD EPYC, Intel Xeon).", "LDA permittivity and Born charges by perturbation theory in VASP (16 atoms): 158 s on 16 vCPUs (AMD EPYC).", "LDA relaxation under constant forces in VASP (16 atoms): 62 s on 16 vCPUs (Intel Xeon).", "LDA levels on a fine mesh in VASP (16 atoms): 101 s on 16 vCPUs (Intel Xeon).", "HSE06 single point in VASP, 3 runs (8 to 16 atoms): 93 to 183 s each on 32 vCPUs (AMD EPYC, Intel Xeon).", "dielectric-dependent hybrid single point in VASP (16 atoms): 113 s on 32 vCPUs (Intel Xeon)."]}